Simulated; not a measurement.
{"material": "AlN with Be on 12.5% of the cation sites and Ge on 12.5% of the cation sites, stress-free", "series": ["AlN with 6 Be on cation sites and 6 X on cation sites, in a cell of 48 formula units, stress-free: the element X changes", "AlN with n Be on cation sites and n Ge on cation sites, in a cell of 48 formula units, stress-free: the number n changes", "AlN with 6 X on cation sites and 6 Ge on cation sites, in a cell of 48 formula units, stress-free: the element X changes"], "method": "Plane-wave PAW DFT in our DFT code, with static nuclei, in a neutral periodic cell of 48 formula units, Al36Be6Ge6N48. Structures were searched with the learned potential PET-MAD, which also proposed the steps, and relaxed on r²SCAN+rVV10's forces at the k-point (¼, ¼, ¼). Values in r²SCAN, PBEsol and LDA are each relaxed again in that functional, on its own lattice, and HSE06's are single points on the r²SCAN+rVV10 structures. Energies, gaps and charges are taken on four k-points that include Γ, after a search for lower electronic states, which also tries spin in the main method, and in the others if the gap is narrow. A gap is between the last filled and the first empty level there, a defect's included. The smooth cutoff is centred at 570 eV, or 510 eV in HSE06. The cell's size and c/a are free, and it keeps its hexagonal or cubic shape. The cations are in one fixed quasi-random arrangement. Coordinations are Hoppe's effective ones, with their weighted bond lengths. The layered structure is the wurtzite's own cell, relaxed with each column's mean buckling held at zero, so it needn't be a minimum. Rock salt and zinc blende have a quasi-random arrangement of their own. Two cells' levels are lined up by the mean electrostatic potential at their N atoms. There is no vibrational, surface or interface energy.", "known_errors": ["The checks against measurements give mean differences, for r²SCAN+rVV10 unless another method is named. Our marks were set beforehand. A value's is in brackets, and changes between compositions or stresses have to be within 50% of their size, with 80% going the right way.", "The lattice constant a, against AlScN and GaScN films: 0.8% off on 13 values (mark 1%); the changes are 31% off; 9 of 9 go the right way. This met our marks.", "The ratio c/a, against AlScN, AlBN, GaScN and ZnMgO films: 0.9% off on 20 values (mark 1.5%); the changes are 33% off; 12 of 12 go the right way. This met our marks.", "The HSE06 gap, against AlScN, AlBN, AlYN and ZnMgO films: 12% off on 13 values (mark 10%); the changes are 39% off; 7 of 8 go the right way. This missed our marks.", "The dopant's share past which rock salt is lower than wurtzite, against where it first appears in films: 33% off on 4 values (mark 25%). This missed our marks. It's 49% against 35 to 40% in AlScN, 37% against 58% in ZnMgO, and 19% against 30% in AlCrN.", "Other dopants weren't checked, nor the effects of vacancies or strain.", "VASP's r²SCAN+rVV10 differs by 1% on 7 energies (of 339 meV per formula unit on average).", "In undoped crystals, on 33 energies (of 350 meV per formula unit on average), the differences from the RPA are 3% for r²SCAN+rVV10, 5% for r²SCAN, 9% for PBEsol, 6% for LDA and 4% for HSE06.", "A doped cell's stress-free phases are searched twice, the second time harder. So a lower form may remain.", "Another quasi-random arrangement of the dopants changed 36 energies between phases by 5% on average, and 27 meV per formula unit at most."], "energy_over_the_wurtzite_phase_meV_per_formula_unit": {"layered hexagonal (held flat)": {"r²SCAN+rVV10": 291.9, "r²SCAN": 300.1, "PBEsol": 257.7, "LDA": 259.9, "HSE06": 289.5, "methods_agree_on_the_sign": "yes"}, "rock salt": {"r²SCAN+rVV10": 431.3, "r²SCAN": 469.9, "PBEsol": 340.4, "LDA": 331.5, "HSE06": 428.2, "methods_agree_on_the_sign": "yes"}, "zinc blende": {"r²SCAN+rVV10": 5.1, "r²SCAN": 5.4, "PBEsol": 5.1, "LDA": 4.7, "HSE06": 9.7, "methods_agree_on_the_sign": "yes"}}, "lowest_of_these": {"r²SCAN+rVV10": "wurtzite", "r²SCAN": "wurtzite", "PBEsol": "wurtzite", "LDA": "wurtzite", "HSE06": "wurtzite"}, "changes": {"from": "AlN, stress-free", "the layered hexagonal (held flat) phase's energy over the wurtzite phase's, in meV per formula unit": {"r²SCAN+rVV10": 74.5, "r²SCAN": 72.7, "PBEsol": 73.0, "LDA": 78.7, "HSE06": 73.6, "methods_agree_on_the_sign": "yes"}, "the rock salt phase's energy over the wurtzite phase's, in meV per formula unit": {"r²SCAN+rVV10": 130.4, "r²SCAN": 127.7, "PBEsol": 131.7, "LDA": 137.5, "HSE06": 137.8, "methods_agree_on_the_sign": "yes"}, "the zinc blende phase's energy over the wurtzite phase's, in meV per formula unit": {"r²SCAN+rVV10": -42.8, "r²SCAN": -42.9, "PBEsol": -39.4, "LDA": -40.4, "HSE06": -42.6, "methods_agree_on_the_sign": "yes"}, "the wurtzite phase's gap, in eV": {"r²SCAN+rVV10": -1.48, "r²SCAN": -1.49, "PBEsol": -1.31, "LDA": -1.43, "HSE06": -1.35, "methods_agree_on_the_sign": "yes"}, "the wurtzite phase's last filled and first empty levels, in eV": {"HSE06": [0.9, -0.44]}}, "phases": {"wurtzite": {"search": "PET-MAD relaxed 51 starts, of which 51 kept this phase, and r²SCAN+rVV10 refined 2.", "r²SCAN+rVV10": {"a_A": 3.076, "c_A": 4.943, "c_over_a": 1.607, "mean_u": 0.3807, "least_and_most_buckling_of_a_column_A": [0.56, 0.71], "volume_per_cation_site_A3": 20.26, "by_element": {"Al": {"coordination": 3.9, "bond_A": 1.882, "bader_charge_e": 2.5}, "Ge": {"coordination": 4.0, "bond_A": 1.865, "bader_charge_e": 2.08}, "Be": {"coordination": 3.9, "bond_A": 1.811, "bader_charge_e": 1.73}, "N": {"coordination": 4.0, "bond_A": 1.872, "bader_charge_e": -2.35}}}, "r²SCAN": {"a_A": 3.08, "c_A": 4.951}, "PBEsol": {"a_A": 3.084, "c_A": 4.952}, "LDA": {"a_A": 3.059, "c_A": 4.912}, "gap_eV": {"r²SCAN+rVV10": 3.41, "r²SCAN": 3.41, "PBEsol": 2.8, "LDA": 2.99, "HSE06": 4.28}}, "layered hexagonal (held flat)": {"r²SCAN+rVV10": {"a_A": 3.236, "c_A": 4.243, "c_over_a": 1.311, "mean_u": 0.5, "least_and_most_buckling_of_a_column_A": [0.0, 0.0], "volume_per_cation_site_A3": 19.24, "by_element": {"Al": {"coordination": 4.4, "bond_A": 1.926, "bader_charge_e": 2.52}, "Ge": {"coordination": 4.3, "bond_A": 1.896, "bader_charge_e": 2.17}, "Be": {"coordination": 3.4, "bond_A": 1.814, "bader_charge_e": 1.75}, "N": {"coordination": 4.3, "bond_A": 1.911, "bader_charge_e": -2.38}}}, "r²SCAN": {"a_A": 3.238, "c_A": 4.255}, "PBEsol": {"a_A": 3.248, "c_A": 4.245}, "LDA": {"a_A": 3.224, "c_A": 4.203}, "gap_eV": {"r²SCAN+rVV10": 2.39, "r²SCAN": 2.39, "PBEsol": 1.81, "LDA": 1.85, "HSE06": 3.23}, "last_filled_and_first_empty_levels'_shifts_from_the_wurtzite_phase_eV": {"HSE06": [1.12, 0.07]}}, "rock salt": {"search": "PET-MAD relaxed 59 starts, of which 59 kept this phase, and r²SCAN+rVV10 refined 6.", "r²SCAN+rVV10": {"a_A": 4.037, "volume_per_cation_site_A3": 16.45, "by_element": {"Al": {"coordination": 5.9, "bond_A": 2.015, "bader_charge_e": 2.54}, "Ge": {"coordination": 5.9, "bond_A": 1.996, "bader_charge_e": 2.21}, "Be": {"coordination": 3.0, "bond_A": 1.766, "bader_charge_e": 1.75}, "N": {"coordination": 5.5, "bond_A": 1.988, "bader_charge_e": -2.4}}}, "r²SCAN": {"a_A": 4.043}, "PBEsol": {"a_A": 4.045}, "LDA": {"a_A": 4.011}, "gap_eV": {"r²SCAN+rVV10": 3.28, "r²SCAN": 3.26, "PBEsol": 2.6, "LDA": 2.7, "HSE06": 4.06}, "last_filled_and_first_empty_levels'_shifts_from_the_wurtzite_phase_eV": {"HSE06": [0.17, -0.05]}}, "zinc blende": {"search": "PET-MAD relaxed 51 starts, of which 51 kept this phase, and r²SCAN+rVV10 refined 2.", "r²SCAN+rVV10": {"a_A": 4.329, "volume_per_cation_site_A3": 20.29, "by_element": {"Al": {"coordination": 4.0, "bond_A": 1.882, "bader_charge_e": 2.49}, "Ge": {"coordination": 4.0, "bond_A": 1.868, "bader_charge_e": 2.04}, "Be": {"coordination": 3.9, "bond_A": 1.813, "bader_charge_e": 1.73}, "N": {"coordination": 4.0, "bond_A": 1.873, "bader_charge_e": -2.34}}}, "r²SCAN": {"a_A": 4.335}, "PBEsol": {"a_A": 4.339}, "LDA": {"a_A": 4.304}, "gap_eV": {"r²SCAN+rVV10": 3.3, "r²SCAN": 3.34, "PBEsol": 2.65, "LDA": 2.68, "HSE06": 3.97}, "last_filled_and_first_empty_levels'_shifts_from_the_wurtzite_phase_eV": {"HSE06": [-0.33, -0.64]}}}, "r²SCAN+rVV10_structure_of_the_wurtzite_phase": {"cell_A": [[9.229, 0.0, 0.0], [0.0, 10.656, 0.0], [0.0, 0.0, 9.887]], "fractional_positions": {"Al": "0.9985 0.9989 0.9977; 0.1712 0.2441 0.9945; 0.0037 0.1645 0.2503; 0.1685 0.4120 0.2499; 0.0037 0.9987 0.5008; 0.1733 0.2407 0.5067; 0.0047 0.1655 0.7489; 0.1731 0.4130 0.7504; 0.0014 0.4980 0.9959; 0.9994 0.6679 0.2540; 0.1723 0.9238 0.2529; 0.0025 0.5011 0.5059; 0.1675 0.7570 0.5079; 0.0043 0.6686 0.7476; 0.1773 0.9224 0.7451; 0.3325 0.1605 0.2497; 0.4969 0.4122 0.2492; 0.4937 0.2426 0.5108; 0.3349 0.4999 0.9885; 0.4998 0.7599 0.9868; 0.4974 0.9251 0.2479; 0.4961 0.7604 0.5096; 0.4928 0.9254 0.7539; 0.8322 0.2460 0.9949; 0.6634 0.1625 0.2480; 0.6606 0.0000 0.4993; 0.8324 0.2447 0.5038; 0.6586 0.1671 0.7495; 0.8304 0.4151 0.7503; 0.6645 0.4982 0.9891; 0.8284 0.7556 0.9946; 0.8302 0.9219 0.2484; 0.6625 0.4977 0.5098; 0.8345 0.7539 0.5047; 0.6587 0.6653 0.7496; 0.8294 0.9200 0.7535", "Ge": "0.1721 0.7553 0.9896; 0.4956 0.2420 0.9893; 0.3339 0.6652 0.2498; 0.3356 0.4980 0.5126; 0.8348 0.4143 0.2522; 0.6667 0.6682 0.2537", "Be": "0.3437 0.0018 0.9999; 0.3352 0.0039 0.5069; 0.3364 0.1638 0.7474; 0.4992 0.4102 0.7493; 0.3354 0.6699 0.7479; 0.6598 0.9976 0.0011", "N": "0.0005 0.9984 0.1900; 0.1674 0.2499 0.1881; 0.0006 0.1677 0.4399; 0.1701 0.4170 0.4418; 0.0000 0.9982 0.6911; 0.1714 0.2483 0.6937; 0.0001 0.1658 0.9407; 0.1676 0.4158 0.9420; 0.9991 0.4997 0.1919; 0.1690 0.7487 0.1878; 0.0013 0.6671 0.4421; 0.1713 0.9177 0.4408; 0.0009 0.4990 0.6937; 0.1739 0.7484 0.6947; 0.0015 0.6685 0.9434; 0.1712 0.9192 0.9403; 0.3330 0.9993 0.1806; 0.4991 0.2502 0.1849; 0.3345 0.1620 0.4373; 0.4974 0.4167 0.4389; 0.3349 0.0098 0.6828; 0.4944 0.2553 0.6969; 0.3337 0.1588 0.9361; 0.4993 0.4126 0.9374; 0.3334 0.5017 0.1873; 0.4999 0.7473 0.1883; 0.3335 0.6645 0.4389; 0.4946 0.9183 0.4374; 0.3392 0.5046 0.6964; 0.4930 0.7506 0.6957; 0.3337 0.6678 0.9368; 0.5006 0.9251 0.9448; 0.6661 0.0000 0.1854; 0.8330 0.2518 0.1900; 0.6647 0.1692 0.4382; 0.8330 0.4172 0.4405; 0.6654 0.0011 0.6879; 0.8332 0.2489 0.6923; 0.6656 0.1623 0.9424; 0.8339 0.4160 0.9426; 0.6674 0.5001 0.1903; 0.8310 0.7483 0.1906; 0.6641 0.6661 0.4417; 0.8324 0.9171 0.4391; 0.6619 0.4969 0.6951; 0.8314 0.7487 0.6934; 0.6648 0.6658 0.9420; 0.8276 0.9202 0.9437"}}, "run_times": ["one phase's search with PET-MAD, and its r²SCAN+rVV10 relaxations in our DFT code, 6 runs (96 atoms): 132 to 373 s each on 8 vCPUs (AMD EPYC 9755, Intel Xeon).", "one route's r²SCAN+rVV10 relaxations and elastic bands in our DFT code, with starts and steps from PET-MAD (96 atoms): 771 s on 8 vCPUs (AMD EPYC 9755).", "r²SCAN+rVV10 single points in our DFT code, with a search for lower electronic states and Bader charges (96 atoms): 388 s on 8 vCPUs (AMD EPYC 9755).", "the phases, bands and saddle relaxed again in r²SCAN, in our DFT code, with steps from PET-MAD (96 atoms): 397 s on 8 vCPUs (AMD EPYC 9755).", "r²SCAN single points in our DFT code, with a search for lower electronic states (96 atoms): 116 s on 8 vCPUs (AMD EPYC 9755).", "the phases, bands and saddle relaxed again in PBEsol, in our DFT code, with steps from PET-MAD (96 atoms): 376 s on 8 vCPUs (AMD EPYC 9755).", "PBEsol single points in our DFT code, with a search for lower electronic states (96 atoms): 68 s on 8 vCPUs (AMD EPYC 9755).", "the phases, bands and saddle relaxed again in LDA, in our DFT code, with steps from PET-MAD (96 atoms): 314 s on 8 vCPUs (AMD EPYC 9755).", "LDA single points in our DFT code, with a search for lower electronic states (96 atoms): 66 s on 8 vCPUs (AMD EPYC 9755).", "HSE06 single points in our DFT code, with a search for lower electronic states (96 atoms): 34 s on one H100."]}